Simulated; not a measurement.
{"formula": "CaMnF5", "space_group": "C2/c", "property": "Bader charges", "method": {"name": "r²SCAN+U (U = 1.7 eV on Mn), with Bader's analysis of the density", "program": "our DFT code", "known_error": "In our tests on over 100 crystals, our DFT code's and VASP's mean charges of an element differed by 0.01 e in the median, and by about 0.3 e at most, in perchlorates, where our DFT code's match a calculation with all the electrons."}, "notes": ["Sites are numbered by element in the order of the structure's list, and are given only where an element's atoms differ by 0.05 e or more.", "A Bader charge is not an oxidation state: in a salt it's usually smaller, and in an alloy it also counts how the atoms share the space.", "Our own script averages the atoms' charges, and gives any maximum of the density on a bond between two like atoms of a non-metal or metalloid to those atoms.", "The remaining notes are on the crystal's structure and ground state.", "In our tests on five chlorides and bromides, the gap in r²SCAN with a U was up to 1.5 eV too narrow. We have tested no fluoride, whose gap may be several eV too narrow.", "r²SCAN+U can choose the wrong magnetic order, or give one to a crystal that really has none."], "structure": {"cell": {"a": 9.009, "b": 6.376, "c": 7.877, "beta": 116.19}, "sites": [["Ca", "4e", 0, 0.4552, 0.25], ["Mn", "4a", 0, 0, 0], ["F", "4e", 0, 0.0946, 0.25], ["F", "8f", 0.0104, 0.2971, 0.9682], ["F", "8f", 0.2253, 0.0163, 0.6167]], "relaxed_in": "r²SCAN+U (U = 1.7 eV on Mn)", "starting_structure": "a calculated one from the Materials Project"}, "values": {"mean_charges_e": {"Ca": 1.72, "Mn": 2.07, "F": -0.76}, "charges_of_unlike_sites_e": {"F1": -0.8, "F2": -0.77, "F3": -0.73}, "mean_basin_volumes_Å3": {"Ca": 11.9, "Mn": 7.5, "F": 16.2}}, "ground_state": {"method": "r²SCAN+U", "program": "our DFT code", "energy_above_hull_meV_per_atom": 0, "magnetic_order": "antiferromagnetic"}, "run_times": {"this_property": ["Our DFT code, r²SCAN+U single point with Bader charges (14 atoms, 192 k-points, spin-polarised): 20 s on 16 vCPUs (AMD EPYC)."]}}